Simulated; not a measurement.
{"formula": "TlLa5Se8", "space_group": "I-4", "property": "Bader charges", "method": {"name": "r²SCAN+rVV10, with Bader's analysis of the density", "program": "our DFT code", "known_error": "In our tests on over 100 crystals, our DFT code's and VASP's mean charges of an element differed by 0.01 e in the median, and by about 0.3 e at most, in perchlorates, where our DFT code's match a calculation with all the electrons."}, "notes": ["A Bader charge is not an oxidation state: in a salt it's usually smaller, and in an alloy it also counts how the atoms share the space.", "Our own script averages the atoms' charges, and gives any maximum of the density on a bond between two like atoms of a non-metal or metalloid to those atoms.", "The values leave out spin–orbit coupling.", "The remaining notes are on the crystal's structure and ground state.", "The gap in r²SCAN+rVV10 is typically 20 to 30% too narrow, by our tests."], "values": {"mean_charges_e": {"Tl": 0.5, "La": 1.83, "Se": -1.21}, "mean_basin_volumes_Å3": {"Tl": 26.3, "La": 21.6, "Se": 30.7}}, "structure": {"cell": {"a": 9.161, "c": 9.053}, "sites": [["Tl", "2a", 0, 0, 0], ["La", "2c", 0, 0.5, 0.25], ["La", "8g", 0.1327, 0.2523, 0.6297], ["Se", "8g", 0.0749, 0.1811, 0.3111], ["Se", "8g", 0.0777, 0.3353, 0.9495]], "relaxed_in": "r²SCAN+rVV10", "starting_structure": "a calculated one from the Materials Project"}, "ground_state": {"method": "r²SCAN+rVV10", "program": "our DFT code", "energy_above_hull_meV_per_atom": 0, "magnetic_order": "none"}, "run_times": {"this_property": ["Our DFT code, r²SCAN+rVV10 single point with Bader charges (14 atoms, 96 k-points): 82 s on 4 vCPUs (Intel Xeon)."]}}